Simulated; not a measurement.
{"material": "amorphous Ge₂₂S₇₈", "family": "infrared chalcogenide glasses", "design": {"base": "S", "second": "Ge", "second_percent": 22, "third": null, "third_percent": 0, "fourth": null, "fourth_percent": 0}, "nominal_atomic_percent": {"Ge": 22.0, "S": 78.0}, "method": "One cell of this glass, which learned potentials quenched from the melt and DFT then relaxed. One cell's values scatter about the glass's. The melts were cooled under a load, which was chosen to bring six trial glasses near their measured densities. So fast a quench leaves more disorder than a real glass has, and the composition may really crystallise or unmix. VASP then calculated the cells in r²SCAN+rVV10 at one k-point, without spin. A cell counts as relaxed if no force is over 0.15 eV/Å. A learned potential proposes how the ions follow a strain or a field, and directions in which it slides are pinned. That can leave one cell's modulus a fifth too high. The moduli are Voigt's averages, an upper bound. Neighbours are counted within 0.4 Å of the sum of their covalent radii but not across four-membered rings, and their means are over the atoms. The mean bond length averages each kind of bond's median. The formation energy is from the elements' crystals and molecules, whose runs had their own cutoff and k-meshes, with no correction. The electrons' responses are plain r²SCAN's. The spectrum is of independent electrons on a finer mesh, with the empty bands raised by HSE06's shift. Tauc's line is fitted where α is 100,000 to 400,000 per cm. The index is at 1550 nm, from that spectrum alone. The index leaves out the defects' absorption, below the Tauc gap or under 0.25 eV in r²SCAN. A nearly gapless cell's index can be a fifth from the others'.", "check_against_measurements": {"summary": "Against measurements on chalcogenide films and glasses, this method's mean error, and its root-mean-square error in a change, were: density 3% low and 4% (32 cases, and 1 with no value); Young's modulus 14% low and 20% (32 cases); index 7% high and 11% (18 cases); dielectric constant κ 4% high and 24% (8 cases, and 2 with no value); Tauc gap 22% low and 29% (27 cases). Over amorphous materials of all sorts, they were 1% high and 2% for 50 bond lengths, and 1% high and 13% for 53 coordination numbers. Between like materials the Tauc gap did no better than predicting no change. There were too few cases to judge dielectric constant κ. No formation energy or thermal conductivity was compared.", "properties": {"density": {"bar": "met", "least_change_taken_as_resolved": "10%"}, "Young's modulus": {"bar": "missed, with an error in a change of 20%, against a bar of 13% and 44% for predicting no change", "least_change_taken_as_resolved": "22%"}, "refractive index": {"bar": "missed, with an error in a change of 11%, against a bar of 3.5% and 22% for predicting no change", "least_change_taken_as_resolved": "13%"}, "mean bond length": {"bar": "missed, with an error in a change of 2.7% among films, against a bar of 2% and 22% for predicting no change", "least_change_taken_as_resolved": "4%"}, "mean coordination number": {"bar": "missed, with an error in a change of 13% (15% among films), against a bar of 10% and 69% for predicting no change", "least_change_taken_as_resolved": "17%"}}, "failed": {"Tauc gap, between like materials": "an error in a change of 29%, against a bar of 9% and 24% for predicting no change"}}, "atoms_in_the_cell": {"Ge": 22, "S": 78}, "density_g_per_cm3": 2.405, "youngs_modulus_gpa": 10.295, "mean_coordination": 2.44, "mean_bond_length_angstrom": 2.187, "formation_energy_ev_per_atom": -0.172, "static_dielectric_constant": 5.36, "refractive_index": 2.011, "tauc_gap_ev": 2.608, "bulk_modulus_gpa": 8.527, "shear_modulus_gpa": 3.963, "electronic_dielectric_constant": 4.109, "hse06_gap_between_levels_at_gamma_ev": 3.022, "failures": [], "structure_from_the_learned_potential": {"cubic_cell_side_angstrom": 14.101, "positions_angstrom": {"Ge": [[6.003, 13.349, 9.545], [2.785, 4.382, 3.544], [9.114, 3.482, 0.644], [2.503, 1.086, 4.763], [0.088, 9.292, 5.623], [11.115, 3.778, 8.622], [1.568, 7.906, 11.185], [4.317, 12.307, 4.412], [11.132, 10.506, 8.688], [9.353, 2.383, 12.02], [10.944, 1.146, 2.747], [11.994, 1.4, 10.033], [1.505, 12.303, 6.53], [13.109, 8.722, 2.439], [8.348, 2.201, 4.748], [12.964, 0.174, 0.956], [6.347, 3.958, 2.762], [13.341, 12.368, 9.184], [5.697, 0.657, 6.343], [2.16, 7.713, 3.302], [5.212, 11.384, 12.127], [5.497, 9.046, 3.61]], "S": [[9.161, 4.624, 9.406], [6.32, 13.069, 5.035], [10.681, 0.617, 11.642], [1.135, 9.243, 2.068], [7.07, 1.852, 2.958], [13.674, 8.757, 7.761], [11.784, 12.342, 7.578], [5.046, 3.52, 12.116], [11.639, 8.556, 7.729], [4.309, 7.398, 2.726], [4.285, 3.945, 1.93], [5.278, 5.514, 12.316], [9.695, 7.242, 13.913], [10.747, 13.968, 0.917], [5.806, 9.418, 13.019], [5.794, 0.298, 11.527], [12.572, 3.536, 10.308], [3.045, 3.113, 11.534], [3.564, 11.497, 6.329], [7.557, 8.697, 2.745], [2.074, 8.281, 5.45], [7.48, 1.871, 6.779], [8.903, 12.098, 10.116], [8.571, 9.573, 4.306], [6.71, 4.888, 4.785], [1.284, 5.781, 2.662], [1.246, 0.417, 6.473], [11.9, 10.538, 1.913], [8.084, 1.764, 13.754], [2.38, 10.252, 13.381], [13.76, 7.015, 10.39], [11.758, 5.162, 6.959], [13.081, 0.666, 3.138], [10.677, 3.293, 2.254], [13.025, 6.635, 12.274], [13.386, 4.262, 6.177], [12.681, 11.076, 0.102], [7.55, 9.309, 11.953], [12.552, 8.283, 4.54], [0.068, 12.451, 0.439], [8.998, 10.315, 13.052], [12.345, 10.886, 10.528], [10.426, 7.114, 1.738], [0.405, 5.362, 12.901], [3.539, 5.297, 5.463], [9.943, 0.664, 4.67], [8.964, 10.315, 9.081], [7.573, 5.003, 1.212], [10.998, 1.631, 8.041], [0.822, 5.161, 7.417], [2.904, 13.596, 3.273], [1.994, 6.672, 13.055], [10.284, 4.162, 12.961], [13.871, 0.231, 10.054], [0.095, 11.44, 5.043], [4.586, 10.873, 2.749], [7.807, 8.447, 5.836], [8.119, 13.448, 8.807], [4.378, 2.103, 5.332], [6.636, 12.98, 12.767], [12.438, 6.82, 1.436], [3.268, 12.046, 13.014], [1.343, 2.716, 3.812], [5.855, 9.121, 5.86], [5.276, 11.266, 9.897], [2.506, 4.215, 6.916], [3.983, 6.333, 9.376], [8.718, 4.432, 4.779], [1.287, 11.656, 8.644], [5.73, 6.237, 10.414], [4.613, 0.387, 8.268], [13.558, 1.971, 13.821], [3.168, 8.211, 9.652], [2.547, 1.509, 12.704], [10.462, 8.876, 12.984], [1.014, 9.971, 11.856], [8.224, 2.959, 10.127], [1.455, 2.114, 0.243]]}}, "structure_relaxed_by_dft": {"cubic_cell_side_angstrom": 14.145, "positions_angstrom": {"Ge": [[6.105, 13.368, 9.545], [2.793, 4.436, 3.602], [9.112, 3.498, 0.629], [2.529, 1.135, 4.829], [0.128, 9.34, 5.645], [11.124, 3.768, 8.652], [1.462, 8.047, 11.272], [4.32, 12.366, 4.439], [11.196, 10.502, 8.704], [9.356, 2.337, 12.068], [10.993, 1.174, 2.712], [12.011, 1.383, 10.072], [1.517, 12.374, 6.571], [13.164, 8.751, 2.447], [8.388, 2.229, 4.733], [12.991, 0.183, 0.895], [6.351, 3.982, 2.772], [13.385, 12.4, 9.216], [5.74, 0.666, 6.373], [2.184, 7.78, 3.298], [5.263, 11.428, 12.153], [5.52, 9.102, 3.55]], "S": [[9.156, 4.565, 9.48], [6.338, 13.117, 5.054], [10.719, 0.583, 11.7], [1.138, 9.321, 2.078], [7.072, 1.864, 2.968], [13.775, 8.746, 7.775], [11.831, 12.361, 7.607], [5.045, 3.389, 12.082], [11.744, 8.566, 7.728], [4.317, 7.434, 2.685], [4.266, 3.942, 1.975], [5.106, 5.388, 12.414], [9.791, 7.242, 13.918], [10.773, 13.981, 0.925], [5.831, 9.442, 13.035], [6.037, 0.283, 11.542], [12.575, 3.524, 10.354], [3.098, 2.815, 11.574], [3.593, 11.595, 6.386], [7.547, 8.766, 2.615], [2.126, 8.341, 5.454], [7.546, 1.869, 6.778], [8.941, 12.1, 10.104], [8.626, 9.604, 4.169], [6.733, 4.902, 4.804], [1.291, 5.836, 2.692], [1.248, 0.449, 6.524], [11.925, 10.553, 1.936], [8.11, 1.736, 13.841], [2.429, 10.344, 13.432], [13.728, 7.1, 10.469], [11.813, 5.13, 6.969], [13.149, 0.745, 3.067], [10.681, 3.329, 2.235], [13.028, 6.562, 12.34], [13.495, 4.232, 6.324], [12.683, 11.132, 0.121], [7.524, 9.277, 11.907], [12.637, 8.316, 4.566], [0.051, 12.478, 0.447], [9.011, 10.303, 12.952], [12.407, 10.887, 10.547], [10.469, 7.152, 1.718], [0.447, 5.42, 12.954], [3.558, 5.32, 5.53], [10.004, 0.703, 4.645], [9.027, 10.295, 9.126], [7.567, 5.023, 1.21], [11.008, 1.613, 8.083], [0.859, 5.194, 7.525], [2.915, 13.691, 3.326], [1.921, 6.861, 13.153], [10.255, 4.166, 12.956], [13.907, 0.228, 10.076], [0.112, 11.504, 5.078], [4.524, 10.929, 2.762], [7.89, 8.528, 5.715], [8.194, 13.413, 8.723], [4.41, 2.146, 5.407], [6.761, 12.959, 12.805], [12.477, 6.808, 1.515], [3.32, 12.124, 13.024], [1.355, 2.764, 3.878], [5.924, 9.206, 5.777], [5.322, 11.312, 9.908], [2.522, 4.237, 6.985], [3.864, 6.425, 9.479], [8.741, 4.472, 4.775], [1.296, 11.697, 8.681], [5.569, 6.242, 10.591], [4.694, 0.427, 8.327], [13.551, 1.971, 13.765], [3.084, 8.315, 9.741], [2.583, 1.404, 12.96], [10.49, 8.873, 12.936], [0.966, 10.118, 11.983], [8.256, 2.862, 10.152], [1.356, 2.195, 0.268]]}}, "run_times": ["melt and quench on a learned NEP in LAMMPS, and an anneal on PET-MAD-S 1.6, 6 runs (100 atoms): 896 to 1,545 s each on 4 vCPUs (AMD EPYC).", "r²SCAN+rVV10 relaxation in VASP, 6 runs (100 atoms): 343 to 1,668 s each on 16 vCPUs (AMD EPYC, Intel Xeon).", "r²SCAN response to a field in VASP, 4 runs (100 atoms): 1,206 to 2,224 s each on 16 vCPUs (AMD EPYC, Intel Xeon).", "r²SCAN+rVV10 force constants in VASP, 4 runs (100 atoms): 509 to 983 s each on 16 vCPUs (AMD EPYC).", "r²SCAN+rVV10 elastic constants in VASP, 5 runs (100 atoms): 798 to 992 s each on 16 vCPUs (AMD EPYC).", "HSE06 levels in VASP, 4 runs (100 atoms): 130 to 218 s each on 16 vCPUs (AMD EPYC, Intel Xeon).", "r²SCAN optical spectrum in VASP, 4 runs (100 atoms): 420 to 630 s each on 16 vCPUs (AMD EPYC, Intel Xeon).", "r²SCAN+rVV10 elastic constants in VASP, with no result: 1,996 s on 16 vCPUs (AMD EPYC)."]}